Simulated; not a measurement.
{"fragment": "NH", "formula": "HN", "face": "tetragonal MoSi₂(110)", "about": "Part of a network of reactions for the thermal atomic layer deposition of MoSi2 on itself. The slab was cut from the crystal at rev-vdW-DF2's lattice (a = 3.215, c = 7.867 Å), and is 6.8 Å thick, with its lowest 50% of atoms held and Mo and Si outermost. In rev-vdW-DF2 its surface energy is 8% above that of the lowest face that was tried, (112), at chemical potentials midway between those of the film's equilibria with its two neighbouring solids. In rev-vdW-DF2's tests of this slab with Cl, CO and an adatom, a finer k-mesh than the energies' moved an energy of adsorption by up to 0.005 eV (0.2%), a wider cell (where the site was the same) by 0.007 eV (0.3%), and more held layers by 0.04 eV (2.1%), where the percentages are of those energies' mean size. The film is taken to be this form of the crystal, though it may grow in another, or be amorphous.", "method": "Plane-wave PAW DFT. rev-vdW-DF2 made the structures and vibrations, from starts that learned potentials proposed, and r²SCAN+rVV10, optB88-vdW and RPBE are single points on those structures. optB88-vdW is close kin to rev-vdW-DF2, so their agreement shows little, and RPBE has no dispersion, so it binds large fragments too weakly. A star marks what is adsorbed. Each fragment is alone in its cell on a clean face, where a film that grows is crowded and rough. Energies are electronic, with no zero-point energy unless they say so. The slab is Mo28Si56, with its lowest 42 atoms held, in a cell of 1.25 nm² by 22.5 Å, with a dipole correction. Its k-mesh is 2×2 shifted for structures and 3×3 for energies, which are extrapolated from a Gaussian smearing of 0.2 eV. Each energy had a search for lower electronic states. rev-vdW-DF2's also tested for a magnet, and the other methods have spin only where it found one. Free molecules and solids were relaxed in rev-vdW-DF2 too, in cells and meshes of their own, and each method has one cutoff for them and the slab. Atoms count as bonded within 1.22 times the sum of their covalent radii plus 0.1 Å, and hollows of different stacking aren't told apart. Wavenumbers are with the slab held still, so by the reduced mass the stretch of a bond to one of its atoms is too low, by up to about half where that atom is much the lighter.", "search": "The learned potential PET-MAD relaxed 32 starts, which were made by docking it at random sites. It then tried 16 changes to the lowest. Another learned potential relaxed 48 more starts. DFT relaxed 2 of the proposed structures.", "known_errors": ["Against 9 binding energies of H, O and small molecules on Ru, Rh and Ir, derived from measurements, the mean absolute error was 0.33 eV (29% of the mean size) in rev-vdW-DF2, 0.49 (43%) in r²SCAN+rVV10, 0.33 (29%) in optB88-vdW and 0.29 (25%) in RPBE. In rev-vdW-DF2, all of them were too strong. RPBE's error is mostly that of NH₃ and two alkanes, which it binds too weakly or not at all. In rev-vdW-DF2, 7 differences between them of over 0.2 eV (0.61 on average) were 25% off, and 100% had the right sign. So rev-vdW-DF2 missed our pass mark (0.2 eV and 25%, with differences under 50% off and 85% right in sign). Trends between faces are barely tested. No measured case had a halogen, a precursor or a large ligand, or was on Mo or a compound.", "A random 75 early fragments were searched again, about three times as hard and from another seed. In rev-vdW-DF2 that found a state over 0.1 eV lower (3% of a mean formation energy) in 6 of them, by at most 0.8 eV. The larger ones among them had had about 50 to 65 starts on PET-MAD, where later ones have 112."], "formation_energy_eV": {"reaction": "NH3(g) → NH* + H2(g)", "rev-vdW-DF2": -0.9, "r²SCAN+rVV10": -0.95, "optB88-vdW": -0.93, "RPBE": -0.4, "range": "0.55 eV, 69% of their mean size (0.05 eV without RPBE)", "signs": "agree"}, "in_rev-vdW-DF2": {"bonded": "N to 2 Mo and 2 Si", "bonds_to_the_slab_Å": {"N1–Si(s)": [1.83, 1.83], "N1–Mo(s)": [2.57, 2.58]}, "own_bonds_Å": {"N1–H2": 1.03}, "bader_charge_e": -1.4, "bader_charges_e": {"N1": -1.79, "H2": 0.39}, "work_function_eV": {"clean": 4.45, "with_it": 4.23}, "d_band_centre_of_the_bonded_atoms_when_clean_eV": -0.11, "largest_move_of_a_slab_atom_Å": 0.15, "wavenumbers_cm-1": "128 446 571 678 934 3369", "poses_and_their_eV_above_it_on_the_structures_mesh": [["N to 2 Mo and 2 Si", 0.0], ["N to 2 Mo and 2 Si", 0.27]], "structure_Å": "N1 0.00 0.00 1.11; H2 0.00 0.00 2.14; Si(s) 1.38 -0.27 -0.07; Si(s) -1.38 0.25 -0.07; Mo(s) -0.43 -2.24 -0.09; Mo(s) 0.43 2.23 -0.09"}, "run_times": ["a search for a fragment's poses with the learned potential PET-MAD (86 atoms): 101 s on 16 vCPUs (AMD EPYC).", "relaxations with a learned potential, and not DFT (86 atoms): 6 s on one shared H100.", "rev-vdW-DF2 relaxation of a slab, 3 runs (84 to 86 atoms): 23 to 86 s each on 16 vCPUs (AMD EPYC, Intel Xeon).", "rev-vdW-DF2 single point on a slab, with a search for lower electronic states, 3 runs (84 to 86 atoms): 35 to 454 s each on 16 vCPUs (AMD EPYC, Intel Xeon).", "r²SCAN+rVV10 single point on a slab, with a search for lower electronic states, 2 runs (84 to 86 atoms): 251 to 350 s each on 16 vCPUs (Intel Xeon).", "optB88-vdW single point on a slab, with a search for lower electronic states, 2 runs (84 to 86 atoms): 55 to 63 s each on 16 vCPUs (Intel Xeon).", "RPBE single point on a slab, with a search for lower electronic states, 2 runs (84 to 86 atoms): 38 to 101 s each on 16 vCPUs (AMD EPYC, Intel Xeon).", "rev-vdW-DF2 force constants of an adsorbate by finite differences in the DFT code (86 atoms): 181 s on 16 vCPUs (AMD EPYC)."]}